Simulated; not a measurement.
{"formula": "CeMgNi4", "space_group": "F-43m", "property": "electric field gradients and quadrupole couplings", "method": {"name": "r²SCAN", "program": "our DFT code", "known_error": "In our tests on 74 crystals, 83 quadrupole couplings of various elements lay typically 10% from the measured ones, and within 25% four times in five, though small ones can be far off."}, "notes": ["The gradients are for atoms at rest. Vzz is the tensor's principal value of largest size. A coupling is the size of eQVzz/h, for the isotope's tabulated quadrupole moment Q (Stone, IAEA, INDC(NDS)-0833, 2021).", "Spin–orbit coupling is left out, which can move the gradients at and beside Ce. In our tests it moved some heavy elements' by next to nothing, and Bi's in Bi₂Se₃ by over half.", "The gradient at Ni is less sure than the known error says. In our repeats of gradients over 0.3 × 10²¹ V/m² that passed our other checks, our DFT code's and VASP's sizes differed by over a quarter at 17 of 48 sites of Ni and 12 of 44 of Ir, against 4% of all others.", "The remaining notes are on the crystal's structure and ground state.", "r²SCAN leaves the 4f electron of trivalent Ce at the Fermi level, which can make an insulator a metal. A partly filled 4f shell has several states in r²SCAN, and a calculation can end in one that is up to 0.1 eV per atom above the lowest."], "values": {"sites": {"Ce": {"Vzz_1e21_V_per_m2": 0.0}, "Mg": {"Vzz_1e21_V_per_m2": 0.0}, "Ni": {"Vzz_1e21_V_per_m2": -3.82, "asymmetry": 0.0, "Vzz_axis": "along ⟨111⟩", "isotope": "61Ni", "quadrupole_coupling_size_MHz": 15.0, "highest_NQR_line_MHz": 7.48}}}, "structure": {"cell": {"a": 6.962}, "sites": [["Ce", "4a", 0, 0, 0], ["Mg", "4c", 0.25, 0.25, 0.25], ["Ni", "16e", 0.6236, 0.6236, 0.6236]], "relaxed_in": "r²SCAN", "starting_structure": "a calculated one from the Materials Project"}, "ground_state": {"method": "r²SCAN", "program": "our DFT code", "energy_above_hull_meV_per_atom": 0, "magnetic_order": "none"}, "notes_on_the_results": {"notes": ["Among the atoms of Ni, Vzz lies along 4 different directions.", "By Löwdin's projections, Ni's d orbitals hold 8.86 electrons, and dxy + dx²−y² − (dxz + dyz)/2 − dz² is +0.10, with z along the axis of Vzz. These counts move charge from anions to cations, so they compare only between sites with like neighbours, and to about 0.03 electron. A positive imbalance makes Vzz more positive, but uneven p orbitals, which aren't counted, often outweigh it."]}, "run_times": {"this_property": ["Our DFT code, r²SCAN single point with electric field gradients, 2 runs (6 atoms): 23 s (13×13×13 k-mesh) and 37 s (17×17×17 k-mesh) on 4 vCPUs (AMD EPYC).", "Our DFT code, r²SCAN single point (6 atoms, 1,024 k-points): 14 s on 4 vCPUs (AMD EPYC).", "Together these used 4.9 vCPU-minutes."]}}